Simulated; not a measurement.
{"formula": "KPrTe4", "space_group": "P4/nbm", "property": "refractive index and optical absorption", "method": {"name": "r²SCAN+rVV10 by independent particles, moved to HSE06's gap, without excitons, local fields, phonons or spin–orbit coupling", "program": "our DFT code"}, "notes": ["Local fields, which are strong in a molecule or a molecular ion, would lower the index most along its bonds, and can halve the birefringence. If p, d or f levels of Te form a band edge, spin–orbit coupling mixes them, which can brighten a weak or forbidden transition, though not one that parity forbids, and can shrink the spread between polarisations. The 4f electrons of Pr are held in the core, so every transition from or to them is missing, and the real crystal can absorb light below these onsets.", "The onsets share the error of HSE06's gap. In our tests on six semiconductors with 4f electrons in the core, HSE06's gap was narrower than the measured one, mostly an edge of absorption, by 0.35 eV on average and by up to 0.6.", "The remaining notes are on the crystal's structure and ground state.", "Pr is calculated as trivalent, with its 4f electrons held in the core, so their moment and levels are left out. Its PAW file is pslibrary's, regenerated with an added f projector that was set by agreement with VASP.", "Without spin–orbit coupling, a narrow gap in r²SCAN+rVV10 of a compound of Sb, Te, Hg or Tl can be too wide as well as too narrow.", "The ground state's values with spin–orbit coupling are our DFT code's without it, plus the changes that VASP finds in r²SCAN, since our DFT code can't add it with our PAW files that hold 4f electrons in the core."], "caution": "Some of these results are doubtful; see the notes after them.", "values": {"refractive_index_at_long_wavelengths": 3.0, "electronic_permittivity": 8.97, "refractive_index_at_589_nm": 4.13, "refractive_index_at_589_nm_by_polarisation": {"across c": 4.68, "along c": 2.71}, "birefringence_at_long_wavelengths": 0.814, "birefringence_at_589_nm": 1.962, "abbe_number": null, "onset_of_direct_absorption_at_1_per_μm_eV": 1.86, "onset_above_band_gap_eV": 1.07, "onset_of_direct_absorption_at_10_per_μm_eV": 2.07, "direct_absorption_at_589_nm_per_μm": 15, "efficiency_of_an_ideal_solar_cell_0.5_μm_thick_by_direct_absorption_percent": 8.2}, "structure": {"origin_choice": 2, "cell": {"a": 6.946, "c": 8.707}, "sites": [["K", "2a", 0.25, 0.25, 0], ["Pr", "2b", 0.25, 0.25, 0.5], ["Te", "8m", 0.1078, 0.8922, 0.2789]], "relaxed_in": "r²SCAN+rVV10", "starting_structure": "a measured one from the Crystallography Open Database"}, "ground_state": {"method": "r²SCAN+rVV10", "program": "our DFT code", "energy_above_hull_meV_per_atom": 0, "magnetic_order_without_4f_moments": "none"}, "notes_on_the_results": {"notes": ["Every transition is moved up by 0.36 eV, which makes the least direct gap 1.57 eV, as in HSE06. The band gap in HSE06 is 0.79 eV, and without phonons nothing is absorbed between the two.", "The transition across r²SCAN+rVV10's least direct gap, at Γ, is forbidden or nearly so: its Kane energy 2|p|²/m is under 0.01 eV. The first transition at that point whose mean Kane energy is 1 eV or more lies 0.64 eV higher.", "Some polarisation reaches 1 per μm at 1.84 eV, and at 1.97 eV all of them do, a spread of 0.13 eV. By axis, it is first reached at 1.84 eV across c and 1.97 eV along c.", "Up to 9 eV, the mean ε₂, smoothed, has peaks of 7.7 at 2.3 eV, 13 at 3.3 eV, 9.4 at 5.3 eV and 7.4 at 6.6 eV.", "Light of 589 nm lies above the direct gap, so the index there is the real part of a complex one, which we haven't tested and which can change fast with the wavelength. The mean index rises by 0.1384 from 656 to 486 nm, for an Abbe number of 22.5, which doesn't count, since the crystal absorbs at or near those wavelengths.", "Sunlight (AM1.5G) offers 55.0 mA/cm² above the band gap of 0.79 eV, of which a film 500 nm thick on a mirror, with no reflection at its front, absorbs 18.6 by direct transitions. With only the radiative loss of a perfect absorber with that gap, a film's efficiency would be 8.2%. With so indirect a gap a real film also absorbs with a phonon's help, as silicon does, and could be far more efficient.", "Spin–orbit coupling, which is left out, narrows the least direct gap by an estimated 0.07 eV, and may move the onsets by as much."], "on_the_method": {"known_error": "We have no test with 4f electrons held in the core, and in our tests on 54 other crystals with direct gaps over 1.2 eV, it missed the refractive index measured below the gap by 3% on average."}}, "run_times": {"this_property": ["Our DFT code, HSE06 single point with band energies (12 atoms, 32 k-points, bands at 1 k-point): 98 s on 16 vCPUs (AMD EPYC).", "Our DFT code, r²SCAN+rVV10 single point with independent-particle optics, 2 runs (12 atoms, 72 k-points): 35 s (1 k-point for the optics, 31 empty bands) and 9.7 min (82 empty bands) on 4 vCPUs (AMD EPYC).", "Together these used 67 vCPU-minutes."]}}